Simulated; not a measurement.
{"formula": "Ag2InTe3", "space_group": "Cc", "property": "orbital make-up of the electronic states", "method": {"name": "r²SCAN+rVV10, with Löwdin's projections of the states", "program": "our DFT code", "known_error": "In our tests on 61 crystals, our DFT code and VASP agreed within 0.05 eV on a centre and 1 point on a share nine times in ten, but another choice of orbitals often changes a share by 10 to 60% of itself, and typically moves a centre by 0.1 eV, or by 0.3 for an early metal's d and 0.7 for a metal's p."}, "notes": ["Our DFT code projects the states on free atoms' orbitals, made orthogonal by Löwdin's method, and our own script averages over energy, so counts and shares are approximate.", "A shell's centre is the mean energy of the middle 80% of its filled states, over all its element's atoms, and its marks are the means around their 10% and 90% points. Its count includes its share of the bonds, so a formally empty shell has one too.", "Energies are from the Fermi level, and states are counted down to −12 eV, or −17 for In 5s, In 5p, Te 5s and Te 5p. A shell may have gaps between its marks, so its centre is a mean and needn't be a level. Weight in a distant band can pull a mark far out, and the centre too.", "Densities of states are of both spins, and are converged to about 5%, except beside narrow peaks and in dips. Those at the Fermi level are averaged over about 0.1 eV, so beside a steep edge they take in its tail.", "The rest of the states lies in shells that aren't named, such as most elements' outer s, or in no orbital, as between the atoms. Most metals' empty p shells aren't projected on, so their neighbours' counts and shares take in part of that weight.", "These states are calculated without spin–orbit coupling, which would split In 5p and Te 5p."], "structure": {"cell": {"a": 7.84, "b": 13.527, "c": 7.717, "beta": 108.72}, "sites": [["Ag", "4a", 0, 0.0818, 0], ["Ag", "4a", 0.0113, 0.2522, 0.5018], ["In", "4a", 0.0159, 0.4131, 0.0125], ["Te", "4a", 0.3744, 0.0845, 0.126], ["Te", "4a", 0.3781, 0.2546, 0.6298], ["Te", "4a", 0.3901, 0.4141, 0.1281]], "relaxed_in": "r²SCAN+rVV10", "starting_structure": "a calculated one from the Alexandria database"}, "values": {"filled_shells": {"Ag 4d": {"electrons_per_atom": 9.8, "centre_eV": -4.04, "lower_mark_eV": -4.6, "upper_mark_eV": -2.4}, "In 5s": {"electrons_per_atom": 1.1, "centre_eV": -5.98, "lower_mark_eV": -11.4, "upper_mark_eV": -3.0}, "In 5p": {"electrons_per_atom": 1.7, "centre_eV": null, "lower_mark_eV": null, "upper_mark_eV": -1.2}, "Te 5s": {"electrons_per_atom": 1.8, "centre_eV": -11.06, "lower_mark_eV": -11.6, "upper_mark_eV": -7.6}, "Te 5p": {"electrons_per_atom": 4.5, "centre_eV": -2.42, "lower_mark_eV": -4.9, "upper_mark_eV": -0.5}}, "states_at_the_fermi_level_per_eV_per_atom": 0.47, "mean_states_per_eV_per_atom_in_ranges_from_the_fermi_level": {"−1.5 to 0 eV": 0.73, "−0.3 to 0 eV": 0.54, "0 to 0.3 eV": 0.42, "0 to 1.5 eV": 0.11}, "shares_at_the_fermi_level_percent": {"Te 5p": 77, "Ag 4d": 17, "In 5p": 2, "Te 5s": 1, "the rest": 4}, "states_at_the_fermi_level_per_eV_per_atom_of_its_element": {"Ag 4d": 0.24, "In 5s": 0.012, "In 5p": 0.051, "Te 5s": 0.007, "Te 5p": 0.71}}, "ground_state": {"method": "r²SCAN+rVV10", "program": "our DFT code", "energy_above_hull_meV_per_atom": 56, "magnetic_order": "none"}, "notes_on_the_results": {"notes": ["Part of In 5p lies far down, among the s bands, which pull its lower mark down to −11.1 eV, and can pull its centre too, which comes out at −4.41 eV, so neither is given as a value.", "Within 1.5 eV of the Fermi level the density of states, per eV and atom and averaged over about 0.1 eV, is highest (0.84) at −1.05 eV. It stays above half of that from −2.68 to +0.18 eV, which reaches beyond those 1.5 eV. Unaveraged, it is under 0.002, as in a gap or a very light band, from about +0.63 to +1.48 eV."]}, "run_times": {"this_property": ["Our DFT code, r²SCAN+rVV10 single point with density of states (12 atoms, 180 k-points, 900-point k-mesh for the density of states): 2.8 min on 16 vCPUs (AMD EPYC)."]}}